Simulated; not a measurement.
{"formula": "TiSnTe6", "space_group": "C2/m", "property": "band gap", "method": {"name": "HSE06, without phonons or spin–orbit coupling, but for the values that name the coupling", "program": "dft", "known_error": "In our tests on 27 semiconductors to which it gave under 1 eV, HSE06 missed the measured gap by 0.2 eV on average."}, "notes": ["HSE06's band edges were sought on its k-mesh, at points where the ground state's bands lie at or near their edges, and where its own levels pointed to a narrower gap. So a place that symmetry doesn't fix is usually taken from those bands, and is only rough.", "The change that spin–orbit coupling makes to the gap is from HSE06 made self-consistent with it.", "In our tests on 16 gaps under 4 eV, HSE06 with the coupling was 0.2 eV narrower than measured on average, and it can be 1 eV narrower in an ionic crystal.", "Coordinates of k are in the reciprocal axes of the conventional cell."], "values": {"band_gap_eV": 0.65, "gap_type": "indirect", "valence_top_at": "zone-boundary point k = (0, 0, 0.5)", "conduction_bottom_at": "near k = (0.96, 0.18, −0.53)", "least_direct_gap_eV": 0.81, "least_direct_gap_at": "near k = (0.41, 0, −0.49)", "band_gap_with_spin_orbit_eV": 0.57, "least_direct_gap_with_spin_orbit_eV": 0.63}, "structure": {"cell": {"a": 14.401, "b": 3.962, "c": 18.115, "beta": 105.63}, "sites": [["Ti", "4i", 0.2387, 0, 0.2513], ["Sn", "4i", 0.217, 0, 0.4012], ["Te", "4i", 0.0914, 0, 0.1118], ["Te", "4i", 0.1256, 0, 0.6645], ["Te", "4i", 0.1827, 0, 0.8264], ["Te", "4i", 0.3459, 0, 0.9827], ["Te", "4i", 0.3844, 0, 0.5361], ["Te", "4i", 0.4123, 0, 0.755]], "relaxed_in": "r²SCAN+rVV10", "starting_structure": "a calculated one from the Open Quantum Materials Database"}, "ground_state": {"method": "r²SCAN+rVV10", "program": "dft", "energy_above_hull_meV_per_atom": 9, "band_gap_eV": 0.46, "band_gap_with_spin_orbit_eV": 0.39, "magnetic_order": "none"}, "run_times": {"this_property": ["HSE06 single point with band energies (16 atoms, 40 k-points, bands at 10 k-points): 47 s on 32 vCPUs (AMD EPYC).", "HSE06 single point with band energies (16 atoms, 12 k-points, bands at 4 k-points): 33 s on 16 vCPUs (AMD EPYC).", "HSE06 single point (16 atoms, 40 k-points): 31 s on 32 vCPUs (AMD EPYC).", "HSE06+SOC single point with band energies (16 atoms, 12 k-points, bands at 4 k-points): 2.5 min on 32 vCPUs (AMD EPYC).", "Together these used 2.1 vCPU-hours."]}}